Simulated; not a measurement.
{"material": "Au(001) on Ta₂O₅(110) (B-type pentoxide structure)", "family": "metal films on oxides and halides", "design": {"metal": "Au(001)", "substrate": "Ta2O5(110)"}, "interface": "Au(001) on Ta₂O₅(110) (B-type pentoxide structure)", "metal_structure": "fcc", "model": "A clean film on a clean face, at 0 K. It is strained to a common cell with at least six of its atoms to a layer, and never to a smaller one or a multiple of that, even where the two lattices match, so it usually meets the face at many different sites. The work of adhesion is the work to part them, or twice the metal's surface energy if that is less. The contact angle follows from it by the Young–Dupré equation.", "method": "r²SCAN+rVV10 with PAW at 450 eV, in the DFT code. The learned potential PET-MAD searched for the face's reconstruction and the film's placing, and DFT relaxed the lowest that it found, with the ceramic's lower half held and the film's outer layers rigid. There is no dipole correction. Each material's crystal and surface energy, and an insulator's band edges, were calculated once beforehand, and aren't among this design's timed runs.", "check_against_measurements": {"summary": "The work of adhesion was compared with published wetting, mostly read at second hand (Harding 1970, Ogino 1973, Li 1992, Gladkikh 2015, and others). Nearly all is of liquid drops, whose works were divided by 0.78, the median ratio of the liquids' measured tensions to the calculated surface energies. On 46 pairs, changes were 0.73 J/m² off, against 0.84 for predicting none, but changes of substrate alone were no better than predicting none, and Fe, Co and Ni on silica came out about 1 J/m² too low. So the least change is supported only for a change of metal. A single contact angle, fitted to all pairs, does better, at 0.60. Pairs that reacted in the laboratory were left out, though some are allowed here, such as Ti on MgO. The angle was not scored, and the height and the barrier are unchecked. Three pairs that were found later, on Y₂O₃ and BaTiO₃, were missed by 0.4 to 0.6 J/m², and leave those figures nearly as they are. Only 16 of the listed crystals were compared, so the rest are unchecked, as are films of Sb, Bi and compounds.", "properties": {"work of adhesion": {"bar": "missed, with an error in a change of 0.73 J/m² where at most 0.45 was allowed, and 73% of signs right where 80% were needed", "least_change_taken_as_resolved": "0.8 J/m²"}}, "failed": {"a work of adhesion's change between two substrates": "an error in a change of 0.68 J/m², against a bar of 0.45 and 0.60 for predicting no change"}}, "known_limit": "The work to part is the strained film's, while the metal's surface energy is the unstrained one. The contact angle, the cap on the work of adhesion and any interface energy therefore mix the two, and may be biased where the strain changes the film's area by over 5%, as it does in this cell. The size of that bias wasn't calculated.", "warnings": ["There is no Hubbard U, and no spin unless the metal is a magnet, so electrons that pass to the oxide's cations are poorly described."], "work_of_adhesion_J_per_m2": 0.77, "work_to_part_J_per_m2": 0.77, "work_to_part_before_sides_relax_J_per_m2": 0.94, "work_to_part_by_PET_MAD_J_per_m2": 0.28, "given_back_as_sides_relax_J_per_m2": {"film": 0.01, "ceramic": 0.16}, "contact_angle_degrees": 117, "metal_surface_energy_J_per_m2": 1.39, "ceramic_surface_energy_mean_of_both_faces_J_per_m2": 1.43, "first_layer_above_highest_ceramic_atom_angstrom": 2.25, "first_layer_to_nearest_ceramic_atom": {"Au–O": {"least_angstrom": 2.44, "mean_angstrom": 2.92, "film_atoms": 14, "film_atoms_near_the_least": 5, "near_means_within_angstrom": 0.35}, "Au–Ta": {"least_angstrom": 2.76, "mean_angstrom": 3.48, "film_atoms": 14, "film_atoms_near_the_least": 5, "near_means_within_angstrom": 0.35}}, "in_the_top_angstrom_of_a_cell_of_the_bare_face": "2 O and 1 Ta", "area_angstrom2": 110.0, "film_principal_strains": [-0.0071, -0.0586], "angle_as_laid_between_film_shortest_in_plane_bond_and_face_shortest_repeat_degrees": 0.0, "k_mesh": [5, 2, 1], "electron_barrier_with_HSE06_edges_eV": 2.62, "ceramic_HSE06_gap_on_its_mesh_eV": 4.79, "barrier_range_over_the_middle_atoms_eV": 0.75, "barrier_definition": "The bulk's HSE06 conduction edge, lined up on the electrostatic potential at the slab's middle atoms, less the slab's r²SCAN+rVV10 Fermi level. The range is the span of those atoms' line-ups. That span is between single sites of a thin, relaxed slab, and isn't the mean's error. In 173 test designs the innermost atoms alone moved the mean by at most about 0.25 eV.", "bulk_HSE06_and_r2SCAN_edges_seconds_on_16_CPUs": 100, "crystals": ["Ta₂O₅ is indexed in C2/c, with a = 12.782 Å, b = 4.846 Å, c = 5.512 Å, β = 104.2°, as DFT relaxed it. It started from the Crystallography Open Database's entry 1528678, of Nb2O5, which PET-MAD relaxed first."], "structure_relaxed_by_PET_MAD": {"cell_angstrom": [[5.512, 0.0, 0.0], [0.807, 19.957, 0.0], [0.0, 0.0, 28.215]], "elements": ["O", "O", "O", "Ta", "Ta", "Ta", "O", "O", "O", "O", "O", "O", "O", "O", "O", "Ta", "Ta", "Ta", "O", "O", "O", "O", "O", "O", "Ta", "Ta", "Ta", "O", "O", "O", "O", "O", "O", "O", "O", "O", "Ta", "Ta", "Ta", "O", "O", "O", "O", "O", "O", "Ta", "Ta", "Ta", "O", "O", "O", "O", "O", "O", "O", "O", "O", "Ta", "Ta", "Ta", "O", "O", "O", "O", "O", "O", "Ta", "Ta", "Ta", "O", "O", "O", "O", "O", "O", "O", "O", "O", "Ta", "Ta", "Ta", "O", "O", "O", "Au", "Au", "Au", "Au", "Au", "Au", "Au", "Au", "Au", "Au", "Au", "Au", "Au", "Au", "Au", "Au", "Au", "Au", "Au", "Au", "Au", "Au", "Au", "Au", "Au", "Au", "Au", "Au", "Au", "Au", "Au", "Au", "Au", "Au", "Au", "Au", "Au", "Au", "Au", "Au", "Au", "Au", "Au", "Au", "Au", "Au", "Au", "Au", "Au", "Au", "Au", "Au", "Au", "Au", "Au", "Au"], "positions_angstrom": [[5.238, 4.627, 5.5], [3.67, 11.279, 5.5], [2.101, 17.931, 5.5], [0.214, 2.833, 6.097], [4.158, 9.485, 6.097], [2.589, 16.138, 6.097], [0.276, 0.993, 5.628], [4.22, 7.646, 5.628], [2.652, 14.298, 5.628], [2.724, 0.576, 6.55], [1.156, 7.229, 6.55], [5.099, 13.881, 6.55], [1.899, 3.075, 6.663], [5.842, 9.727, 6.663], [4.274, 16.38, 6.663], [5.02, 6.116, 6.748], [3.451, 12.768, 6.748], [1.883, 19.42, 6.748], [4.558, 2.713, 7.479], [2.99, 9.365, 7.479], [1.421, 16.017, 7.479], [3.505, 5.5, 7.644], [1.936, 12.152, 7.644], [5.88, 18.804, 7.644], [2.895, 1.831, 7.968], [1.326, 8.483, 7.968], [5.27, 15.136, 7.968], [0.696, 5.204, 8.106], [4.64, 11.856, 8.106], [3.071, 18.508, 8.106], [1.092, 0.964, 8.439], [5.036, 7.617, 8.439], [3.467, 14.269, 8.439], [3.882, 0.627, 9.082], [2.314, 7.279, 9.082], [0.745, 13.931, 9.082], [2.202, 5.169, 9.203], [0.634, 11.821, 9.203], [4.577, 18.474, 9.203], [2.566, 3.295, 9.241], [0.997, 9.947, 9.241], [4.941, 16.599, 9.241], [5.365, 2.985, 10.245], [3.785, 9.624, 10.263], [2.226, 16.28, 10.253], [0.153, 1.146, 10.223], [4.098, 7.792, 10.228], [2.521, 14.452, 10.226], [4.0, 5.613, 10.264], [2.425, 12.262, 10.272], [0.857, 18.915, 10.271], [1.286, 5.316, 10.945], [5.219, 11.971, 10.936], [3.655, 18.625, 10.93], [1.716, 1.109, 11.213], [5.659, 7.756, 11.236], [4.082, 14.414, 11.24], [4.976, 4.479, 11.458], [3.407, 11.139, 11.465], [1.844, 17.793, 11.468], [4.443, 0.818, 11.73], [2.874, 7.441, 11.741], [1.296, 14.111, 11.738], [3.39, 3.615, 12.16], [1.843, 10.269, 12.212], [5.799, 16.896, 12.193], [2.868, 0.202, 12.55], [1.295, 6.846, 12.565], [5.228, 13.52, 12.566], [0.559, 3.291, 12.836], [4.544, 9.947, 12.834], [2.987, 16.616, 12.833], [5.164, 5.764, 12.84], [3.596, 12.415, 12.849], [2.026, 19.078, 12.833], [2.122, 5.448, 13.787], [0.559, 12.11, 13.737], [4.519, 18.772, 13.708], [2.184, 3.517, 13.545], [0.622, 10.18, 13.591], [4.591, 16.85, 13.583], [2.632, 1.588, 13.845], [1.105, 8.245, 13.862], [5.02, 14.889, 13.907], [6.244, 28.658, 16.262], [6.213, 25.804, 16.285], [6.144, 22.97, 16.251], [6.0, 20.128, 16.291], [5.885, 17.28, 16.201], [5.822, 14.41, 16.3], [6.529, 31.454, 16.238], [9.022, 28.754, 16.28], [8.982, 25.904, 16.25], [8.902, 23.052, 16.287], [8.748, 20.121, 16.33], [8.631, 17.242, 16.225], [8.564, 14.423, 16.284], [9.284, 31.56, 16.228], [7.768, 30.123, 18.476], [7.63, 27.264, 18.444], [7.538, 24.421, 18.472], [7.438, 21.564, 18.469], [7.31, 18.692, 18.45], [7.199, 15.86, 18.46], [7.104, 13.008, 18.435], [5.014, 30.119, 18.452], [4.869, 27.262, 18.434], [4.784, 24.418, 18.466], [4.684, 21.564, 18.462], [4.556, 18.699, 18.455], [4.446, 15.858, 18.463], [4.355, 12.998, 18.439], [6.334, 28.694, 20.665], [6.219, 25.843, 20.665], [6.104, 22.992, 20.665], [5.988, 20.141, 20.665], [5.873, 17.29, 20.665], [5.758, 14.439, 20.665], [6.449, 31.545, 20.665], [9.09, 28.694, 20.665], [8.975, 25.843, 20.665], [8.86, 22.992, 20.665], [8.744, 20.141, 20.665], [8.629, 17.29, 20.665], [8.514, 14.439, 20.665], [9.206, 31.545, 20.665], [7.77, 30.119, 22.715], [7.655, 27.268, 22.715], [7.539, 24.417, 22.715], [7.424, 21.566, 22.715], [7.309, 18.716, 22.715], [7.194, 15.864, 22.715], [7.078, 13.014, 22.715], [5.014, 30.119, 22.715], [4.898, 27.268, 22.715], [4.783, 24.417, 22.715], [4.668, 21.566, 22.715], [4.553, 18.716, 22.715], [4.438, 15.864, 22.715], [4.322, 13.014, 22.715]]}, "structure_relaxed_by_DFT": {"cell_angstrom": [[5.512, 0.0, 0.0], [0.807, 19.957, 0.0], [0.0, 0.0, 28.215]], "elements": ["O", "O", "O", "Ta", "Ta", "Ta", "O", "O", "O", "O", "O", "O", "O", "O", "O", "Ta", "Ta", "Ta", "O", "O", "O", "O", "O", "O", "Ta", "Ta", "Ta", "O", "O", "O", "O", "O", "O", "O", "O", "O", "Ta", "Ta", "Ta", "O", "O", "O", "O", "O", "O", "Ta", "Ta", "Ta", "O", "O", "O", "O", "O", "O", "O", "O", "O", "Ta", "Ta", "Ta", "O", "O", "O", "O", "O", "O", "Ta", "Ta", "Ta", "O", "O", "O", "O", "O", "O", "O", "O", "O", "Ta", "Ta", "Ta", "O", "O", "O", "Au", "Au", "Au", "Au", "Au", "Au", "Au", "Au", "Au", "Au", "Au", "Au", "Au", "Au", "Au", "Au", "Au", "Au", "Au", "Au", "Au", "Au", "Au", "Au", "Au", "Au", "Au", "Au", "Au", "Au", "Au", "Au", "Au", "Au", "Au", "Au", "Au", "Au", "Au", "Au", "Au", "Au", "Au", "Au", "Au", "Au", "Au", "Au", "Au", "Au", "Au", "Au", "Au", "Au", "Au", "Au"], "positions_angstrom": [[5.238, 4.627, 5.5], [3.67, 11.279, 5.5], [2.101, 17.931, 5.5], [0.214, 2.833, 6.097], [4.158, 9.485, 6.097], [2.589, 16.138, 6.097], [0.276, 0.993, 5.628], [4.22, 7.646, 5.628], [2.652, 14.298, 5.628], [2.724, 0.576, 6.55], [1.156, 7.229, 6.55], [5.099, 13.881, 6.55], [1.899, 3.075, 6.663], [5.842, 9.727, 6.663], [4.274, 16.38, 6.663], [5.02, 6.116, 6.748], [3.451, 12.768, 6.748], [1.883, 19.42, 6.748], [4.558, 2.713, 7.479], [2.99, 9.365, 7.479], [1.421, 16.017, 7.479], [3.505, 5.5, 7.644], [1.936, 12.152, 7.644], [5.88, 18.804, 7.644], [2.895, 1.831, 7.968], [1.326, 8.483, 7.968], [5.27, 15.136, 7.968], [0.696, 5.204, 8.106], [4.64, 11.856, 8.106], [3.071, 18.508, 8.106], [1.092, 0.964, 8.439], [5.036, 7.617, 8.439], [3.467, 14.269, 8.439], [3.882, 0.627, 9.082], [2.314, 7.279, 9.082], [0.745, 13.931, 9.082], [2.202, 5.169, 9.203], [0.634, 11.821, 9.203], [4.577, 18.474, 9.203], [2.566, 3.295, 9.241], [0.997, 9.947, 9.241], [4.941, 16.599, 9.241], [5.372, 2.991, 10.227], [3.799, 9.63, 10.225], [2.234, 16.284, 10.226], [0.136, 1.147, 10.209], [4.08, 7.793, 10.21], [2.503, 14.453, 10.208], [3.999, 5.611, 10.262], [2.429, 12.265, 10.258], [0.859, 18.916, 10.263], [1.282, 5.318, 10.945], [5.219, 11.975, 10.933], [3.651, 18.625, 10.927], [1.694, 1.094, 11.211], [5.637, 7.739, 11.23], [4.059, 14.398, 11.24], [4.966, 4.47, 11.457], [3.401, 11.13, 11.447], [1.835, 17.786, 11.462], [4.424, 0.821, 11.711], [2.855, 7.452, 11.72], [1.277, 14.109, 11.718], [3.393, 3.603, 12.143], [1.834, 10.253, 12.139], [5.784, 16.889, 12.142], [2.857, 0.188, 12.535], [1.282, 6.832, 12.542], [5.215, 13.503, 12.545], [0.533, 3.282, 12.835], [4.51, 9.929, 12.801], [2.946, 16.603, 12.83], [5.149, 5.75, 12.857], [3.579, 12.392, 12.854], [2.005, 19.062, 12.84], [2.11, 5.432, 13.766], [0.547, 12.081, 13.726], [4.5, 18.759, 13.697], [2.168, 3.498, 13.518], [0.609, 10.16, 13.516], [4.573, 16.843, 13.532], [2.608, 1.573, 13.831], [1.079, 8.245, 13.837], [5.007, 14.887, 13.874], [6.288, 28.688, 16.131], [6.182, 25.819, 16.114], [6.152, 23.0, 16.073], [5.986, 20.149, 16.123], [5.873, 17.292, 16.102], [5.768, 14.446, 16.167], [6.48, 31.502, 16.13], [9.068, 28.778, 16.111], [8.952, 25.934, 16.09], [8.91, 23.072, 16.217], [8.733, 20.123, 16.158], [8.623, 17.248, 16.119], [8.51, 14.428, 16.136], [9.24, 31.556, 16.062], [7.779, 30.125, 18.303], [7.633, 27.272, 18.258], [7.533, 24.437, 18.302], [7.435, 21.57, 18.282], [7.306, 18.713, 18.265], [7.186, 15.87, 18.292], [7.089, 13.016, 18.257], [5.021, 30.125, 18.284], [4.87, 27.265, 18.244], [4.788, 24.43, 18.298], [4.687, 21.572, 18.276], [4.551, 18.722, 18.284], [4.431, 15.865, 18.308], [4.335, 13.004, 18.256], [6.335, 28.692, 20.443], [6.219, 25.841, 20.443], [6.104, 22.99, 20.443], [5.989, 20.139, 20.443], [5.874, 17.288, 20.443], [5.758, 14.437, 20.443], [6.45, 31.543, 20.443], [9.091, 28.692, 20.443], [8.976, 25.841, 20.443], [8.86, 22.99, 20.443], [8.745, 20.139, 20.443], [8.63, 17.288, 20.443], [8.515, 14.437, 20.443], [9.206, 31.543, 20.443], [7.77, 30.118, 22.493], [7.655, 27.267, 22.493], [7.54, 24.416, 22.493], [7.425, 21.565, 22.493], [7.309, 18.714, 22.493], [7.194, 15.863, 22.493], [7.079, 13.012, 22.493], [5.014, 30.118, 22.493], [4.899, 27.267, 22.493], [4.784, 24.416, 22.493], [4.668, 21.565, 22.493], [4.553, 18.714, 22.493], [4.438, 15.863, 22.493], [4.323, 13.012, 22.493]]}, "run_times": ["search of a film's placings with PET-MAD (140 atoms): 68 s on 16 vCPUs (Intel Xeon).", "r²SCAN+rVV10 relaxation of a slab, 5 runs (56 to 140 atoms): 72 to 1,078 s each on 16 vCPUs (AMD EPYC, Intel Xeon).", "r²SCAN+rVV10 levels of a slab (140 atoms): 208 s on 16 vCPUs (AMD EPYC)."]}